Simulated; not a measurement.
{"formula": "La2Au2Sn", "space_group": "P4/mbm", "property": "plasma frequency and Fermi velocity", "method": {"name": "r²SCAN", "program": "The DFT code and BoltzTraP2 26.3.1", "known_error": "In our tests on 28 metals, its plasma frequencies missed the measured ones by 13% in the median and were mostly too high, most of all in the magnets Fe and FeSn, at 1.7 and 2.6 times the measured."}, "notes": ["BoltzTraP2 interpolated the bands from 90 irreducible k-points. The sums over the Fermi surface are at 300 K, without spin–orbit coupling. The plasma frequency is Drude's, unscreened. All electrons are taken to have one mean free path λ, which isn't calculated. Correlations that make electrons heavier are left out."], "values": {"plasma_frequency_eV": 3.84, "rms_fermi_velocity_1e5_m_per_s": 5.48, "resistivity_times_mean_free_path_1e-16_ohm_m2": 18.9, "lowest_plasma_frequency_eV": 3.29, "highest_plasma_frequency_eV": 4.74, "resistivity_times_mean_free_path_along_best_axis_1e-16_ohm_m2": 12.4, "resistivity_times_mean_free_path_along_worst_axis_1e-16_ohm_m2": 25.8}, "structure": {"cell": {"a": 8.141, "c": 4.031}, "sites": [["La", "4g", 0.1757, 0.6757, 0], ["Au", "4h", 0.3758, 0.8758, 0.5], ["Sn", "2b", 0, 0, 0.5]], "relaxed_in": "r²SCAN", "starting_structure": "a calculated one from the Open Quantum Materials Database"}, "ground_state": {"method": "r²SCAN", "program": "dft", "energy_above_hull_meV_per_atom": 8, "magnetic_order": "none"}, "notes_on_the_results": {"notes": ["The plasma frequency is 3.29 eV in the ab plane and 4.74 along c, with a root mean square of 3.84. On their own k-mesh, these sums have 0.50 states per eV and atom at the Fermi level.", "The resistivity times λ is 25.8 × 10⁻¹⁶ Ω m² in the ab plane and 12.4 along c, with a harmonic mean of 18.9."]}, "run_times": {"this_property": ["r²SCAN single point with band energies (10 atoms, 160 k-points, bands at 42 k-points): 28 s on 4 vCPUs (AMD EPYC).", "r²SCAN single point with band energies, 2 runs (10 atoms, 160 k-points): 7 s (bands at 90 k-points) and 21 s (bands at 320 k-points) on 16 vCPUs (AMD EPYC).", "BoltzTraP2, band interpolation and Boltzmann transport, 2 runs (10 atoms, 8 bands): 5 s (42 irreducible k-points) and 6 s (90 irreducible k-points) on 4 vCPUs (AMD EPYC).", "Together these used 10 vCPU-minutes."]}}